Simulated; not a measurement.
{"reaction": "[Cu(H₂O)₆]²⁺ + C₂H₇NO ⇌ [Cu(C₂H₇NO)(H₂O)₄]²⁺ + 2 H₂O", "what": "Binding of C₂H₇NO, to give Cu(II) with 1 × ethanolamine, at a net charge of +2", "ligand": {"name": "ethanolamine", "as_a_neutral_molecule": "C₂H₇NO", "SMILES_without_its_movable_protons,_and_with_its_donors_numbered": "[NH2:1]CC[O-:2]"}, "about": "An equilibrium in water at 25 °C and infinite dilution, of the sort that decides what wet etches, cleans and polishes dissolve and keep in solution. A complex here has one central atom, and is given in its lowest form found, with whatever number of bound waters that has. Ions and ligands are crossed to fill series, so many of these species would really precipitate, polymerise or react further, or form too slowly to be seen, and none of that is considered.", "series": ["Binding of C₂H₇NO, to give M(II) with 1 × ethanolamine, at a net charge of +2", "Binding of L, with a charge of 0, to give Cu(II) with 1 × L, at a net charge of +2", "Binding of C₂H₇NO, to give Cu(II) with n × ethanolamine, at a net charge of +2"], "method": {"solvent": "There are two models of the water, both inside a continuum. The fuller one gives each solute 12 explicit outer waters, beyond any that are bound to its centre. The other has no outer waters. The continuum has no hydrogen bonds, and hydrates small or highly charged ions too weakly, so without outer waters a reaction that neutralises charge is often too favourable by many powers of ten.", "structures": "The learned potential OrbMol-v2, with a cheap continuum and corrections from DFT, searched the number of bound waters, the donors, the protons' places, the shape and the conformation. The lowest forms were then relaxed in B3LYP-D4 by PySCF, in C-PCM water with SMD's radii, with def2-SVP on H to F, def2-TZVP on heavier atoms (less the main groups' f functions), and diffuse functions on N, chalcogens and halogens. They were ranked by their free energy in ωB97M-V, the main method, less 8 kJ/mol for each bound water, which is our estimate of its gain from outer waters. The lowest was given outer waters, as were any close second and any likely form with one or two more bound waters, which may last only among outer ones. The lowest of those was then taken, by that method and the potential's vibrations, or by DFT's own where those were in doubt. It's used in every method. The model with no outer waters uses the form from which that cluster was begun, which needn't be its own lowest. Except under its clusters, a species is described below as it is with no outer waters.", "outer_waters": "The learned potential searched about 250 arrangements of the outer waters on that form, and B3LYP-D4 relaxed the whole of the likeliest cluster in which the solute keeps its protons and ligands. Its vibrations are from one-sided differences of DFT's forces, less the potential's estimate of their anharmonic error. A solute X has the chemical potential of X(H₂O)₁₂, less that of (H₂O)₁₂ at a twelfth of the liquid's concentration. One minimum so stands for the liquid's many arrangements. Bound waters may come off as it relaxes, which leaves more than 12 outer ones, and those further ones are subtracted at water's own chemical potential. The solute's conformation isn't searched again among the waters, so it may keep an inner hydrogen bond that they would really open. A free ligand, or an ion with only water's ligands, usually has the mean of two or three independent searches. Any CCSD(T) value with outer waters is ωB97M-V's, plus what CCSD(T) changes in the reaction without them, in which each proton is for this counted as H₃O⁺ less H₂O. There is none if a species has another form among the waters.", "free_energies": "All methods share the terms for nuclear motion: a rigid rotor with B3LYP-D4's unscaled harmonic vibrations, from differences of its forces, with Grimme's free-rotor entropy for modes under about 100 cm⁻¹. Small imaginary wavenumbers, which waters' nearly free turns often give, count as real. The terms include the spin's multiplicity and the symmetry number, which for a complex and its clusters is that of its donors on the nearest ideal polyhedron, halved if it's chiral and its ligand isn't. A linear complex has the whole molecule's, if that is larger. Other forms, conformers and orbital degeneracy aren't counted. Solutes are at 1 mol/L, and water is the pure liquid.", "energies": "Final energies are single points by PySCF, in the def2-TZVPD basis with density fitting, in SMD's continuum of water at 25 °C, with SMD18's radii for Br and I and at least 2 Å for each metal. Elements past Kr have def2's scalar-relativistic core potentials, and there is no other relativity, no spin–orbit coupling and no counterpoise correction. The second continuum is C-PCM, with 1.2 times the van der Waals radii (1.32 Å for H, and at least 2.4 Å for metals) and no surface tensions. The values in a vacuum are on the same structures. There most ions with two or more negative charges don't bind their last electrons, which only the basis holds in. Open shells are unrestricted. Several fillings of the centre's open shell were tried where its levels lie close.", "water": "With outer waters, a water molecule's chemical potential is the step from (H₂O)₁₂ to (H₂O)₁₃, by the means of about 16 searches of each. Without them, it's that of one molecule in the continuum, at 55.34 mol/L.", "properties": "Charges, spins and Wiberg's bond orders are of ωB97M-V's orbitals in SMD, in intrinsic atomic orbitals that are built on the free atoms' Hartree–Fock orbitals. The frontier levels are that calculation's too, where the lowest empty one is often a diffuse state, and the dipole is about the centre of mass.", "tests": "Of 464 species that were searched again with twice the starts, 13 came out over 14 kJ/mol lower with outer waters, which is 2.5 powers of ten in a constant, and 13 as much higher. The largest fall was 25 kJ/mol. Of 925 searches of outer waters on ions that had several, 1 ended over 25 kJ/mol above their middle one, or the lower of two. Such a stray is left out, but wouldn't be noticed in a complex with a ligand, which nearly always has only one. In 189 reactions with no outer waters, ωB97M-V/def2-QZVPPD was 2.9 kJ/mol from the main method on average (4.2% of their free energies' mean size). In 189 reactions with no outer waters, ωB97M-V by Psi4 was 0.9 kJ/mol from the main method on average (1.3% of their free energies' mean size).", "runs": "The runs below include those on rival forms, whose warnings needn't apply to the forms that are used."}, "results": [{"model": "with 12 outer waters", "equation": "[Cu(H₂O)₆]²⁺ + C₂H₇NO ⇌ [Cu(C₂H₇NO)(H₂O)₄]²⁺ + 2 H₂O", "known_error": "Against 553 binding constants that were measured, or follow from measured constants, ωB97M-V's values with 12 outer waters were 2.5 powers of ten off on average (50% of their mean size), with a mean error of +1.8. The other methods' average misses were: PBE0-D3(BJ) 3.3, r²SCAN-D4 2.9, CCSD(T) 2.5 (on 131). Between like-charged cases that differ only in the ion or the ligand, the 2741 changes were off by 67% of their measured mean size, and 92% of the 1754 of a power of ten or more had the right sign. Within one oxidation state, the 2708 changes were off by 67% of their measured mean size, and 92% of the 1736 of a power of ten or more had the right sign. The check of ωB97M-V, whose marks were 2 powers of ten, 50% and 85%, was missed. For the 172 with a ligand that we class, like this one, as binding by two donors, the mean error was +2.3, with a standard deviation of 1.8. For the 78 with this case's charges, the mean error was +2.4, with a standard deviation of 1.8. For the 59 with this ion, the mean error was +2.8, with a standard deviation of 2.0. Too few have this ligand to give an error for those.", "scatter": "Independent searches of one solute's outer waters scatter by about 6 kJ/mol, which here is a standard deviation of about 1.3 in the value.", "log₁₀ K of binding": {"ωB97M-V": 7.7, "PBE0-D3(BJ)": 8.8, "r²SCAN-D4": 7.8}, "agreement": "The 3 methods agree in sign, and span 1.1, or 14% of ωB97M-V's value. They share the structures and the model of the water, whose errors aren't in that spread."}, {"model": "with no outer waters", "equation": "[Cu(H₂O)₆]²⁺ + C₂H₇NO ⇌ [Cu(C₂H₇NO)(H₂O)₄]²⁺ + 2 H₂O", "known_error": "Against 553 binding constants that were measured, or follow from measured constants, ωB97M-V's values with no outer waters were 9.3 powers of ten off on average (185% of their mean size), with a mean error of +9.3. The other methods' average misses were: PBE0-D3(BJ) 10.0, r²SCAN-D4 10.1, LC-ωPBE-D3(BJ) 10.4, CCSD(T) 9.1 (on 188). Between like-charged cases that differ only in the ion or the ligand, the 2741 changes were off by 121% of their measured mean size, and 93% of the 1754 of a power of ten or more had the right sign. Within one oxidation state, the 2708 changes were off by 120% of their measured mean size, and 93% of the 1736 of a power of ten or more had the right sign. The check of ωB97M-V, whose marks were 2 powers of ten, 50% and 85%, was missed. For the 172 with a ligand that we class, like this one, as binding by two donors, the mean error was +9.8, with a standard deviation of 4.6. For the 78 with this case's charges, the mean error was +4.3, with a standard deviation of 3.5. For the 59 with this ion, the mean error was +9.6, with a standard deviation of 5.4. Too few have this ligand to give an error for those.", "log₁₀ K of binding": {"ωB97M-V": 10.4, "PBE0-D3(BJ)": 11.0, "r²SCAN-D4": 11.2, "LC-ωPBE-D3(BJ)": 12.5}, "agreement": "The 4 methods agree in sign, and span 2.1, or 20% of ωB97M-V's value. They share the structures and the model of the water, whose errors aren't in that spread.", "in_another_continuum": {"ωB97M-V in C-PCM": 12.1}}], "free_energy's_parts_kJ_per_mol": {"ωB97M-V energy in a vacuum": -87.5, "ωB97M-V SMD solvation": 38.2, "B3LYP-D4 nuclear motion, with spin and symmetry": -9.9, "total with no outer waters": -59.1, "ωB97M-V change to the model with outer waters": 15.2, "total with 12 outer waters": -44.0}, "species": [{"species": "[Cu(H₂O)₆]²⁺", "spin": "doublet", "spins_tried": ["doublet"], "ωB97M-V_⟨S²⟩": 0.751, "coordination_number": 6, "shape": "octahedral", "bonds_to_the_centre": [{"donor": "H₂O", "B3LYP-D4_lengths_Å": [2.022, 2.025, 2.027, 2.028, 2.302, 2.309], "ωB97M-V_bond_orders": [0.18, 0.18, 0.18, 0.18, 0.07, 0.07]}], "ωB97M-V_charges_e": {"Cu": 1.49, "H₂O, on average": 0.09}, "ωB97M-V_spin_on_the_centre": 0.81, "most_positive_proton": {"on": "O", "ωB97M-V_charge_e": 0.442, "B3LYP-D4_bond_length_Å": 0.973}, "ωB97M-V_levels_eV": {"highest filled": -11.1, "lowest empty": -1.126}, "ωB97M-V_dipole_D": 3.8, "ωB97M-V_SMD_solvation_energy_kJ_per_mol": -919.8, "B3LYP-D4_zero_point_energy_kJ_per_mol": 385.2, "B3LYP-D4_symmetric_stretch_of_the_bonds_to_the_centre_cm⁻¹": 373, "symmetry_number": 24, "searched": {"relaxations by the learned potential": 264, "constitutions ranked by DFT": 8, "forms that DFT began to relax": 6}, "other_forms": [{"form": "[Cu(H₂O)₅]²⁺", "spin": "doublet", "shape": "square pyramidal", "donors": {"H₂O": 5}, "free_energy_above_it_with_no_outer_waters_kJ_per_mol": {"ωB97M-V": 5.5, "PBE0-D3(BJ)": 2.9, "r²SCAN-D4": 5.8, "LC-ωPBE-D3(BJ)": -0.2}}, {"form": "[Cu(H₂O)₄]²⁺", "spin": "doublet", "shape": "square planar", "donors": {"H₂O": 4}, "free_energy_above_it_with_no_outer_waters_kJ_per_mol": {"ωB97M-V": 33.1, "PBE0-D3(BJ)": 29.0, "r²SCAN-D4": 35.6, "LC-ωPBE-D3(BJ)": 23.6}}], "its_clusters_with_outer_waters": [{"hydrogen_bonds_given_to_the_outer_waters": 12, "hydrogen_bonds_taken_from_them": 5, "ωB97M-V_charge_on_them_e": 0.58, "B3LYP-D4_bonds_to_the_centre_Å": {"H₂O": [2.018, 2.023, 2.03, 2.035, 2.403, 2.435]}, "ωB97M-V_chemical_potential_less_that_with_no_outer_waters_kJ_per_mol": -25.5}, {"hydrogen_bonds_given_to_the_outer_waters": 12, "hydrogen_bonds_taken_from_them": 4, "ωB97M-V_charge_on_them_e": 0.6, "B3LYP-D4_bonds_to_the_centre_Å": {"H₂O": [1.963, 1.994, 2.066, 2.082, 2.33, 2.508]}, "ωB97M-V_chemical_potential_less_that_with_no_outer_waters_kJ_per_mol": -27.8}, {"hydrogen_bonds_given_to_the_outer_waters": 12, "hydrogen_bonds_taken_from_them": 4, "ωB97M-V_charge_on_them_e": 0.62, "B3LYP-D4_bonds_to_the_centre_Å": {"H₂O": [2.004, 2.019, 2.022, 2.033, 2.425, 2.428]}, "ωB97M-V_chemical_potential_less_that_with_no_outer_waters_kJ_per_mol": -25.9}]}, {"species": "C₂H₇NO", "spin": "singlet", "the_ligands'_movable_protons_are_on": {"alcohol O": 1}, "most_positive_proton": {"on": "O", "ωB97M-V_charge_e": 0.397, "B3LYP-D4_bond_length_Å": 0.97}, "ωB97M-V_most_negative_donor's_charge_e": -0.72, "ωB97M-V_levels_eV": {"highest filled": -9.259, "lowest empty": 1.244}, "ωB97M-V_dipole_D": 1.69, "ωB97M-V_SMD_solvation_energy_kJ_per_mol": -39.8, "B3LYP-D4_zero_point_energy_kJ_per_mol": 255.5, "symmetry_number": 1, "searched": {"relaxations by the learned potential": 132, "constitutions ranked by DFT": 2, "forms that DFT began to relax": 4}, "its_clusters_with_outer_waters": [{"hydrogen_bonds_given_to_the_outer_waters": 1, "hydrogen_bonds_taken_from_them": 3, "ωB97M-V_charge_on_them_e": -0.17, "ωB97M-V_chemical_potential_less_that_with_no_outer_waters_kJ_per_mol": 5.1}, {"hydrogen_bonds_given_to_the_outer_waters": 2, "hydrogen_bonds_taken_from_them": 3, "ωB97M-V_charge_on_them_e": -0.16, "ωB97M-V_chemical_potential_less_that_with_no_outer_waters_kJ_per_mol": 7.3}, {"hydrogen_bonds_given_to_the_outer_waters": 1, "hydrogen_bonds_taken_from_them": 2, "ωB97M-V_charge_on_them_e": -0.12, "ωB97M-V_chemical_potential_less_that_with_no_outer_waters_kJ_per_mol": 11.8}]}, {"species": "[Cu(C₂H₇NO)(H₂O)₄]²⁺", "spin": "doublet", "spins_tried": ["doublet"], "ωB97M-V_⟨S²⟩": 0.752, "coordination_number": 6, "shape": "octahedral", "opposite_each_other": ["H₂O and H₂O", "H₂O and alcohol OH of C₂H₇NO", "H₂O and amine N of C₂H₇NO"], "bonds_to_the_centre": [{"donor": "amine N of C₂H₇NO", "B3LYP-D4_lengths_Å": [1.991], "ωB97M-V_bond_orders": [0.3]}, {"donor": "alcohol OH of C₂H₇NO", "B3LYP-D4_lengths_Å": [2.099], "ωB97M-V_bond_orders": [0.15]}, {"donor": "H₂O", "B3LYP-D4_lengths_Å": [2.018, 2.09, 2.308, 2.322], "ωB97M-V_bond_orders": [0.17, 0.14, 0.08, 0.07]}], "ωB97M-V_charges_e": {"Cu": 1.42, "C₂H₇NO": 0.29, "H₂O, on average": 0.07}, "ωB97M-V_spin_on_the_centre": 0.76, "the_ligands'_movable_protons_are_on": {"alcohol O, bound to the centre": 1}, "most_positive_proton": {"on": "O", "ωB97M-V_charge_e": 0.441, "B3LYP-D4_bond_length_Å": 0.972}, "ωB97M-V_levels_eV": {"highest filled": -10.794, "lowest empty": -0.861}, "ωB97M-V_dipole_D": 4.48, "ωB97M-V_SMD_solvation_energy_kJ_per_mol": -859.8, "B3LYP-D4_zero_point_energy_kJ_per_mol": 521.4, "symmetry_number": 1, "searched": {"relaxations by the learned potential": 528, "constitutions ranked by DFT": 51, "forms that DFT began to relax": 12}, "other_forms": [{"form": "[Cu(C₂H₇NO)(H₂O)₃]²⁺", "spin": "doublet", "shape": "square pyramidal", "donors": {"amine N of C₂H₇NO": 1, "alcohol OH of C₂H₇NO": 1, "H₂O": 3}, "the_ligands'_movable_protons_are_on": {"alcohol O, bound to the centre": 1}, "free_energy_above_it_with_no_outer_waters_kJ_per_mol": {"ωB97M-V": 4.1, "PBE0-D3(BJ)": 0.8, "r²SCAN-D4": 3.8, "LC-ωPBE-D3(BJ)": -1.9}}, {"form": "[Cu(C₂H₇NO)(H₂O)₅]²⁺", "spin": "doublet", "shape": "octahedral", "donors": {"amine N of C₂H₇NO": 1, "H₂O": 5}, "the_ligands'_movable_protons_are_on": {"alcohol O": 1}, "free_energy_above_it_with_no_outer_waters_kJ_per_mol": {"ωB97M-V": 21.4, "PBE0-D3(BJ)": 18.6, "r²SCAN-D4": 16.8, "LC-ωPBE-D3(BJ)": 25.6}}, {"form": "[Cu(C₂H₇NO)(H₂O)₄]²⁺", "spin": "doublet", "shape": "square pyramidal", "donors": {"amine N of C₂H₇NO": 1, "H₂O": 4}, "the_ligands'_movable_protons_are_on": {"alcohol O": 1}, "free_energy_above_it_with_no_outer_waters_kJ_per_mol": {"ωB97M-V": 29.4, "PBE0-D3(BJ)": 24.2, "r²SCAN-D4": 25.3, "LC-ωPBE-D3(BJ)": 28.3}}], "B3LYP-D4_harmonic_wavenumbers_cm⁻¹": "62 67 68 78 81 92 100 103 109 117 134 144 159 165 212 245 255 299 316 321 340 380 405 411 441 476 483 515 551 616 662 686 876 897 1000 1021 1073 1095 1172 1223 1284 1312 1385 1439 1449 1471 1572 1573 1577 1582 1592 3062 3075 3127 3140 3468 3542 3734 3742 3760 3762 3764 3808 3816 3838 3840", "B3LYP-D4_atoms_Å": "Cu 0.000 0.000 0.000; N -0.328 1.885 0.552; C 0.312 2.125 1.867; C 0.046 0.936 2.765; O 0.486 -0.229 2.030; H -1.342 2.024 0.610; H 0.023 2.543 -0.149; H -0.070 3.046 2.332; H 1.392 2.240 1.700; H 0.610 1.017 3.705; H -1.028 0.840 2.990; O 2.206 0.454 -0.501; O 0.357 -1.937 -0.442; O -2.192 -0.603 0.470; O -0.557 0.344 -1.985; H -2.636 -1.066 -0.258; H 2.813 0.164 0.198; H -0.269 -0.377 -2.569; H 1.241 -2.240 -0.173; H -0.189 1.153 -2.377; H -0.271 -2.548 -0.020; H 2.527 0.014 -1.304; H 0.158 -1.041 2.448; H -2.275 -1.201 1.229", "forms_compared_with_outer_waters": {"about": "Each is from its own search, and as DFT left it. Their free energies are by ωB97M-V and the learned potential's vibrations, and are unsure by about 10 kJ/mol. ", "forms": [{"form": "[Cu(C₂H₇NO)(H₂O)₄]²⁺", "spin": "doublet", "shape": "octahedral", "donors": {"amine N of C₂H₇NO": 1, "alcohol OH of C₂H₇NO": 1, "H₂O": 4}, "the_ligands'_movable_protons_are_on": {"alcohol O, bound to the centre": 1}, "free_energy_kJ_per_mol": 0}, {"form": "[Cu(C₂H₇NO)(H₂O)₅]²⁺", "spin": "doublet", "shape": "octahedral", "donors": {"amine N of C₂H₇NO": 1, "H₂O": 5}, "the_ligands'_movable_protons_are_on": {"alcohol O": 1}, "free_energy_kJ_per_mol": 18}]}, "its_clusters_with_outer_waters": [{"hydrogen_bonds_given_to_the_outer_waters": 10, "hydrogen_bonds_taken_from_them": 4, "ωB97M-V_charge_on_them_e": 0.46, "B3LYP-D4_bonds_to_the_centre_Å": {"amine N of C₂H₇NO": [2.009], "alcohol OH of C₂H₇NO": [2.11], "H₂O": [2.006, 2.055, 2.327, 2.489]}, "ωB97M-V_chemical_potential_less_that_with_no_outer_waters_kJ_per_mol": -21.2}], "the_first_cluster's_B3LYP-D4_atoms_Å": "Cu 0.000 0.000 0.000; N -0.421 1.904 0.482; C 0.256 2.264 1.748; C 0.158 1.094 2.706; O 0.688 -0.040 1.994; H -1.436 2.004 0.590; H -0.139 2.529 -0.276; H -0.193 3.164 2.196; H 1.311 2.477 1.526; H 0.750 1.276 3.615; H -0.888 0.893 2.986; O 2.086 0.731 -0.728; O 0.410 -1.958 -0.160; O -2.261 -0.635 0.824; O -0.801 0.143 -1.887; H -2.714 -1.015 0.045; H 2.726 0.511 -0.017; H -0.287 -0.290 -2.621; H 1.260 -2.194 -0.624; H -0.958 1.092 -2.167; H -0.299 -2.508 -0.592; H 2.451 0.329 -1.546; H 0.511 -0.906 2.444; H -2.346 -1.301 1.549; O -3.414 1.779 1.054; H -3.101 0.837 1.073; H -4.009 1.888 1.810; O -1.456 -3.474 -1.367; H -1.853 -4.186 -0.843; H -2.180 -2.828 -1.562; O -2.372 -2.413 2.907; H -1.417 -2.651 2.868; H -2.848 -3.236 2.715; O 0.587 -3.672 -3.242; H -0.180 -3.723 -2.629; H 1.355 -3.538 -2.648; O 2.598 -2.732 -1.497; H 2.944 -1.978 -2.034; H 3.357 -3.119 -1.036; O -1.314 2.679 -2.460; H -1.346 2.902 -3.402; H -2.248 2.774 -2.133; O -3.819 2.839 -1.417; H -4.457 2.293 -1.899; H -3.753 2.429 -0.518; O 2.985 -0.520 -3.023; H 2.150 -0.639 -3.540; H 3.672 -0.245 -3.648; O 0.498 -1.064 -3.918; H 0.474 -2.051 -3.770; H 0.121 -0.907 -4.797; O 0.328 -2.624 2.532; H 0.458 -2.652 1.556; H 1.020 -3.179 2.923; O -3.073 -1.352 -1.740; H -2.348 -0.719 -1.960; H -3.812 -1.161 -2.337; O 3.454 0.107 1.623; H 2.518 -0.019 1.894; H 3.846 -0.778 1.657"}], "run_times": ["a search by a learned potential (OrbMol-v2, with a cheap continuum), with single points by B3LYP-D4 in C-PCM water in PySCF, 4 runs (3 to 27 atoms): 18 to 472 s each on 8 vCPUs (AMD EPYC).", "relaxation of the likeliest forms by B3LYP-D4 in C-PCM water, in PySCF, 3 runs (19 to 24 atoms): 256 to 597 s each on 8 vCPUs (AMD EPYC, Intel Xeon).", "a search by a learned potential (OrbMol-v2, with a cheap continuum), with single points and forces by B3LYP-D4 in C-PCM water in PySCF, 3 runs (19 to 27 atoms): 230 to 836 s each on 8 vCPUs (AMD EPYC).", "relaxation of the likeliest forms by B3LYP-D4 in C-PCM water, in PySCF, 2 runs (3 to 11 atoms): 17 to 141 s each on 4 vCPUs (AMD EPYC, Intel Xeon).", "vibrations by B3LYP-D4 in C-PCM water, in PySCF, 2 runs (3 to 11 atoms): 5 to 93 s each on 4 vCPUs (AMD EPYC).", "def2-TZVPD single points in PySCF, in four functionals in SMD water, and in ωB97M-V also in C-PCM and a vacuum, 16 runs (3 to 27 atoms): 11 to 1,404 s each on 4 vCPUs (AMD EPYC, Intel Xeon).", "vibrations by B3LYP-D4 in C-PCM water, in PySCF, 8 runs (13 to 27 atoms): 98 to 1,394 s each on 16 vCPUs (AMD EPYC, Intel Xeon).", "a search of outer waters by a learned potential (OrbMol-v2, with a cheap continuum), 8 runs (47 to 63 atoms): 714 to 1,188 s each on 32 vCPUs (AMD EPYC).", "relaxation with outer waters by B3LYP-D4 in C-PCM water, in PySCF, 6 runs (47 to 55 atoms): 538 to 1,263 s each on 16 vCPUs (AMD EPYC, Intel Xeon).", "vibrations with outer waters by B3LYP-D4 in C-PCM water, in PySCF, 16 runs (47 to 60 atoms): 1,372 to 3,615 s each on 32 vCPUs (AMD EPYC, Intel Xeon).", "def2-TZVPD single points in PySCF, in three functionals in SMD water, 6 runs (47 to 55 atoms): 525 to 1,498 s each on 16 vCPUs (AMD EPYC, Intel Xeon).", "relaxation of the likeliest forms by B3LYP-D4 in C-PCM water, in PySCF, 2 runs (27 atoms): 293 to 794 s each on 16 vCPUs (AMD EPYC).", "relaxation with outer waters by B3LYP-D4 in C-PCM water, in PySCF, 2 runs (60 to 63 atoms): 1,067 to 1,198 s each on 32 vCPUs (AMD EPYC).", "def2-TZVPD single points in PySCF, in three functionals in SMD water, 2 runs (60 to 63 atoms): 1,012 to 1,629 s each on 32 vCPUs (AMD EPYC)."]}